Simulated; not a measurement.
{"formula": "NaVTcS3", "space_group": "P-1", "property": "refractive index and optical absorption", "method": {"name": "r²SCAN by independent particles, moved to HSE06's gap, without excitons, local fields, phonons or spin–orbit coupling", "program": "dft", "known_error": "We have no test on magnets, and in our tests on 54 other crystals with direct gaps over 1.2 eV, it missed the refractive index measured below the gap by 3% on average."}, "notes": ["HSE06 can open a false gap in a magnetic chalcogenide, pnictide or intermetallic compound of V, Cr, Fe, Co or Ni that is really a metal, or make a real gap far too wide: in one of our tests three times the measured one.", "The onsets share the error of HSE06's gap. In our tests on 44 magnetic insulators of 3d metals, HSE06 missed the measured gap, mostly an edge of absorption, by 0.7 eV on average, and was usually too wide.", "The remaining notes are on the crystal's structure and ground state.", "r²SCAN can choose the wrong magnetic order, or give one to a crystal that really has none."], "caution": "Some of these results are doubtful; see the notes after them.", "structure": {"cell": {"a": 3.383, "b": 7.571, "c": 9.319, "alpha": 67.66, "beta": 88.92, "gamma": 89.79}, "sites": [["Na", "2i", 0.2344, 0.0073, 0.2199], ["V", "2i", 0.2399, 0.5705, 0.0945], ["Tc", "2i", 0.2857, 0.498, 0.6324], ["S", "2i", 0.2169, 0.2906, 0.5061], ["S", "2i", 0.2613, 0.2259, 0.8729], ["S", "2i", 0.2705, 0.6749, 0.8188]], "relaxed_in": "r²SCAN", "starting_structure": "a calculated one from the Alexandria database"}, "values": {"refractive_index_at_long_wavelengths": 3.85, "electronic_permittivity": 14.8, "refractive_index_at_589_nm": 2.83, "refractive_index_at_589_nm_by_polarisation": {"at 16° from c": 2.75, "at 40° from a": 2.95, "at 52° from a": 2.95}, "birefringence_at_long_wavelengths": 1.974, "birefringence_at_589_nm": 0.2, "abbe_number": null, "onset_of_direct_absorption_at_1_per_μm_eV": 0.94, "onset_above_band_gap_eV": 0.04, "onset_of_direct_absorption_at_10_per_μm_eV": 1.02, "direct_absorption_at_589_nm_per_μm": 31, "efficiency_of_an_ideal_solar_cell_0.5_μm_thick_by_direct_absorption_percent": 29.1}, "ground_state": {"method": "r²SCAN", "program": "dft", "energy_above_hull_meV_per_atom": 74, "magnetic_order": "antiferromagnetic"}, "notes_on_the_results": {"notes": ["Every transition is moved up by 0.67 eV, which makes the least direct gap 0.94 eV, as in HSE06. The band gap in HSE06 is 0.90 eV, and without phonons nothing is absorbed between the two.", "The transition across r²SCAN's least direct gap is weak: its Kane energy 2|p|²/m is 0.06 eV, as a mean over polarisations. No transition at that point up to 3.0 eV higher has a mean Kane energy of 1 eV. But absorption is strong just above that gap, so the transition across the least direct gap doesn't describe the edge.", "Some polarisation reaches 1 per μm at 0.94 eV, and at 1.04 eV all of them do, a spread of 0.10 eV. The first polarisation lies nearly perpendicular to the ab plane and the last at 45° from b, 82° apart.", "Up to 8 eV, the mean ε₂, smoothed by 0.1 eV, has peaks of 14 at 1.7 eV, 8.3 at 3.8 eV and 6.9 at 6.4 eV.", "Light of 589 nm lies above the direct gap, so the index there is the real part of a complex one, which we haven't tested and which can change fast with the wavelength. The mean index rises by 0.0931 from 656 to 486 nm, for an Abbe number of 19.7, which doesn't count, since the crystal absorbs at or near those wavelengths.", "Sunlight (AM1.5G) offers 52.1 mA/cm² above the band gap of 0.90 eV, of which a film 500 nm thick on a mirror, with no reflection at its front, absorbs 51.3. With only the radiative loss of a perfect absorber with that gap, a film's efficiency would be 29.1%. That is as uncertain as the absorption near the edge.", "The shift exceeds the gap that it corrects, so the strength of the absorption near the edge is uncertain. Where that absorption is strong, the index is uncertain too, even at long wavelengths. In a magnet one shift for all transitions is crude, and those within an ion's own shell, which colour many such crystals, are missing.", "The remaining notes are on the crystal's structure and ground state.", "The crystal's relaxation began in space group P2_1/m with 12 atoms in the primitive cell, and didn't keep that symmetry.", "A non-collinear magnetic order, of which none was calculated, is likely to be lower.", "Calculated moments can open a gap as narrow as this crystal's in one that is really a metal, as r²SCAN's do in TaSe₂, though a real gap may also be wider."]}, "run_times": {"this_property": ["HSE06 single point with band energies, 5 runs (24 atoms, 18 k-points, spin-polarised): from 54 s (bands at 15 k-points) to 1.8 min (bands at 14 k-points) on 16 vCPUs, summing to 6.5 min.", "PBEsol+U single point, 2 runs (24 atoms, 8 k-points, spin-polarised): 16 to 21 s each on 4 vCPUs (Intel Xeon).", "PBEsol+U search for the lowest filling of the orbitals (24 atoms, 8 k-points, spin-polarised, light settings): 2.5 min on 4 vCPUs (Intel Xeon).", "r²SCAN single point with independent-particle optics (24 atoms, 216 k-points, 108-point k-mesh for the optics, 237 bands, k·p interpolation between the k-points, spin-polarised): 4.1 min on 16 vCPUs (Intel Xeon).", "r²SCAN single point with independent-particle optics (24 atoms, 216 k-points, 1 k-point for the optics, 69 empty bands, spin-polarised): 67 s on 16 vCPUs (AMD EPYC).", "Together these used 3.3 vCPU-hours."]}}